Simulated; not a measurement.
{"formula": "MgPd9Al2", "space_group": "P4/mmm", "property": "relaxed structure and formation energy", "method": {"name": "r²SCAN", "program": "dft", "known_error": "On alloys and other crystals with few anions or none in our tests, it missed measured formation enthalpies by 0.05 eV per atom and volumes by 1.5% on average. Its competing phases and elements may have used any of our builds. Put on one zero, their energies agreed within 0.13 meV per atom in nine of ten, but about one magnetic run in fifty ended in another state."}, "notes": ["A learned potential took the relaxation's first steps, and DFT finished it. No distortion of lower symmetry was looked for, except any that an order of spins or orbitals brings, so the crystal may be unstable against one.", "The hull is built from a list of measured and predicted phases of these elements, in the same method. Most of those were relaxed by a learned potential and then loosely by DFT, which in a few left the potential's cell as it was.", "In our tests the cohesive energies of 22 transition metals missed by 0.4 eV per atom on average, and a compound carries its elements' errors in proportion.", "The states at the Fermi level are averaged over about 0.1 eV.", "A label such as Pd1 counts that element's sites, in the structure's order.", "The formation energy is relative to hcp Mg, fcc Pd (ferromagnetic in r²SCAN, unlike the real metal; the moments lower that metal by about 10 meV per Pd atom) and fcc Al.", "Our list of phases has no other structure of this formula, so none was compared."], "values": {"formation_energy_eV_per_atom": -0.554, "energy_above_hull_meV_per_atom": 37, "cohesive_energy_eV_per_atom": 4.37, "band_gap_eV": 0.0, "states_at_fermi_level_per_eV_per_atom": 0.83, "unenhanced_sommerfeld_coefficient_mJ_per_K2_per_mol_of_atoms": 1.95, "density_g_per_cm3": 9.73, "volume_Å3_per_atom": 14.74, "magnetic_order": "none", "dimensions_of_bonding": 3, "is_polar": false, "nearest_neighbours_Å": {"Pd–Al": 2.7, "Pd–Pd": 2.72, "Mg–Pd": 2.76}, "neighbours": {"Mg": "12 Pd (4 at 2.76 and 8 at 2.80 Å) [cuboctahedron]", "Pd1": "4 Mg at 2.76 Å and 8 Pd at 2.80 Å [cuboctahedron]", "Pd2": "8 Pd (4 at 2.72 and 4 at 2.76 Å) and 4 Al at 2.74 Å [cuboctahedron]", "Pd3": "8 Pd at 2.72 Å and 4 Al at 2.76 Å [cuboctahedron]", "Pd4": "2 Al at 2.70 Å, 8 Pd (2 at 2.72, 4 at 2.76 and 2 at 2.80 Å) and 2 Mg at 2.80 Å [cuboctahedron]", "Al": "12 Pd (4 at 2.70, 4 at 2.74 and 4 at 2.76 Å) [cuboctahedron]"}, "shortest_distances_of_other_pairs_Å": {"Al–Al": 3.84, "Mg–Al": 3.87, "Mg–Mg": 3.91}, "lowest_mixture_of_other_formulas": [{"formula": "Pd13Al5", "space_group": "C2/m", "share_of_atoms": 0.5, "formation_energy_eV_per_atom": -0.714, "structure_is_by_analogy": true}, {"formula": "MgPd3", "space_group": "I4/mmm", "share_of_atoms": 0.333, "formation_energy_eV_per_atom": -0.471, "structure_is_from": "the Materials Project"}, {"formula": "Pd5Al", "space_group": "Pnma", "share_of_atoms": 0.167, "formation_energy_eV_per_atom": -0.463, "structure_is_from": "the Materials Project"}], "energy_above_that_mixture_meV_per_atom": 37}, "structure": {"cell": {"a": 3.907, "c": 11.583}, "sites": [["Mg", "1a", 0, 0, 0], ["Pd", "1c", 0.5, 0.5, 0], ["Pd", "2e", 0, 0.5, 0.5], ["Pd", "2h", 0.5, 0.5, 0.3363], ["Pd", "4i", 0, 0.5, 0.1732], ["Al", "2g", 0, 0, 0.3343]], "relaxed_in": "r²SCAN", "before_relaxation": {"source": "a calculated one from the Alexandria database", "space_group": "P4/mmm", "cell": {"a": 3.935, "c": 11.726}, "sites": [["Mg", "1a", 0, 0, 0], ["Pd", "1c", 0.5, 0.5, 0], ["Pd", "2e", 0, 0.5, 0.5], ["Pd", "2h", 0.5, 0.5, 0.3366], ["Pd", "4i", 0, 0.5, 0.173], ["Al", "2g", 0, 0, 0.3336]]}}, "notes_on_the_results": {"notes": ["No lower state came from starting with parallel or opposed spins."]}, "run_times": {"relaxation_and_ground_state": ["The learned potential PET-MAD, first guess at the structure, which DFT may not use (12 atoms): 14 s on 4 vCPUs (AMD EPYC).", "r²SCAN single point, 12 runs (12 atoms): from 10 s (243 k-points, light settings) to 24 s (243 k-points, spin-polarised, light settings) on 4 vCPUs (AMD EPYC), summing to 3.5 min.", "r²SCAN single point, 2 runs (12 atoms, 243 k-points, spin-polarised, light settings): 5 to 15 s each on 16 vCPUs (AMD EPYC).", "r²SCAN relaxation (12 atoms, 200 k-points, 5 steps): 8 s on 16 vCPUs (AMD EPYC).", "r²SCAN single point with band energies (12 atoms, 256 k-points, bands at 126 k-points): 8 s on 16 vCPUs (AMD EPYC).", "Together these used 25 vCPU-minutes."]}}